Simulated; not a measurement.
{"property": "binding of a point defect to a dislocation", "host": "AlSb", "host_structure": "zinc-blende", "dislocation": "90° Shockley partial", "burgers_vector": "1/6⟨112⟩, 2.52 Å long", "line": "⟨110⟩", "glide_plane": "{111}", "core": "Sb core", "form": "glide set, with the double-period reconstruction", "defect": "Si in place of Al", "series": ["Substitutes for Al, and its vacancy, at the 90° Shockley partial (Sb core; double period) in AlSb, by defect", "Si in place of Al at the dislocations of AlSb, by dislocation"], "definition": "The defect's energy in the perfect crystal less that at its best place found at the core, each over the same cell without it, so that a positive value means attraction. The defect is defined by the atoms added and removed, and may take any shape. The main value has the Fermi level 40% of the way up each method's own gap, which is about as near to the middle as the clean cores stay neutral in both r²SCAN and HSE06, and on each side the charge that HSE06 makes stable there, among those found. The cores' own bands keep their filling.", "cell": "A periodic cell of 576 atoms, 17.5 Å long along the line, has two straight dislocations of opposite sign, joined by a ribbon of intrinsic stacking fault. Each lies 21 Å from the nearest other, and the cell was strained to cancel its mean stress, except along the line. The two cores are chemically unlike, and can carry opposite charges, which shifts each one's electrostatic potential. One dislocation takes the defect.", "method": "Plane-wave PAW DFT in our DFT code, at 0 K, with no vibrations or spin–orbit coupling. Every run has a cutoff of 330 eV (the middle of its fade, and below the program's default for many elements), with our DFT code's larger frozen core for Sb, and Gaussian smearing of 0.01 eV. r²SCAN relaxed the structures, at its own lattice. The values in HSE06 and a dielectric-dependent r²SCAN hybrid (9.7% exact exchange, which is 1/ε∞ in r²SCAN) are single points on those. Each supercell's energy follows our DFT code's search for lower electronic states, magnetic ones included. The reference is a perfect supercell of 576 atoms with the same length along the line. Forces are under 0.02 eV/Å, at the k-point (¼, ¼, ¼). Charged cells have Kumagai and Oba's correction, with r²SCAN's static permittivity (a mean of 11.6), and the two cells are aligned by the potential at the atoms farthest from the cores. A charge counts only where our own test finds its carriers bound to the defect, and not spread through the cell or along a core. A carrier that only a hybrid's own relaxation would trap is missed.", "search": "At the core the learned potential PET-MAD made 65 relaxations, from unlike sites and from random leaps. At each charge of the main search another learned potential relaxed 45 starts. DFT relaxed 61 structures: the lowest of those and some sites picked for their strain or bonding, and at other charges its own lowest and some with a bond opened, and some in or beside the form in which the clean core traps a pair of carriers, and some from forms that were found for like defects or in other cells. The perfect crystal was searched likewise, with 9 in DFT.", "known_errors": "This kind of calculation missed its small check against measurements. In Si, r²SCAN binds neutral O 44% and neutral B 90% more strongly than measured, and neutral Au 53% more weakly, though measurements average over sites. A weaker check of sites, mostly against images of nitride alloys, passed with 9 of 10: in eight cases in GaN, AlN and diamond (four from one experiment) r²SCAN puts the solute on the observed side of the core, as its size alone would, and in GaN it picks the dislocation that gathers more Al, but not the one that gathers more Mg. Binding energies in other hosts, and the charge levels, are unchecked. In 15 repeats, a cell with 1.8 times the atoms changed r²SCAN's binding by 0.025 eV (3%) on average, and by up to 0.08 eV (20%) for a charged dopant in GaAs. In 5, a longer line changed it by 0.016 eV (1%) on average. In 29 random cases, two searches from different seeds, one twice as wide and neither with exchanges of atoms, gave main values within 0.05 eV in 25. For a vacancy and an interstitial in SiC they differed by 0.6 and 0.7 eV (19 and 66%). In 6 cases the energy at some charge differed by over 0.1 eV, so the other charges and the levels are less sure. On 67 bindings in 14 semiconductors, r²SCAN in VASP differed by 0.024 eV (2%) on average, and at most by 0.18 eV (43%), for Cu in InP. That leaves out five in which VASP ended in another spin state, and those in which it gave no value. In 58 tests of r²SCAN, PBEsol and RPBE on small cells, these settings gave forces within 0.5% of those at 600 eV with the default cores.", "doubts": ["A charged defect's binding here includes the electrostatic potential of a charged line, which depends on the distance to the other core, and in a real crystal on its screening.", "Some of these results are doubtful; see the notes after them."], "charge": {"at_the_core": -1, "in_the_perfect_crystal": 1}, "binding_energy_eV": {"r²SCAN": 0.6, "HSE06": 0.38, "dielectric-dependent r²SCAN hybrid": 0.48}, "by_charge": {"+1": {"r²SCAN at the core": "4 Sb at 2.58–2.61 Å, 0.0 μB", "r²SCAN in the perfect crystal": "4 Sb at 2.63 Å, 0.0 μB", "binding_eV": {"r²SCAN": 0.02, "HSE06": 0.02}}, "0": {"r²SCAN at the core": "4 Sb at 2.60–2.62 Å, 1.0 μB", "r²SCAN in the perfect crystal": "4 Sb at 2.68–2.69 Å, 1.0 μB", "binding_eV": {"r²SCAN": 0.72}}, "−1": {"r²SCAN at the core": "4 Sb at 2.58–2.68 Å, 0.0 μB", "r²SCAN in the perfect crystal": "3 Sb + 3 Al at 2.64–3.14 Å, 0.0 μB", "binding_eV": {"r²SCAN": 2.01, "HSE06": 1.95}}, "−2": {"r²SCAN at the core": "4 Sb at 2.59–2.62 Å, 1.0 μB, but not stable while the clean core is neutral, so the core itself may hold these carriers", "r²SCAN in the perfect crystal": "not calculated"}, "−3": {"r²SCAN at the core": "4 Sb at 2.56–2.62 Å, 0.0 μB, but not stable while the clean core is neutral, so the core itself may hold these carriers", "r²SCAN in the perfect crystal": "leaves electrons in a band"}}, "charge_levels": {"about": "Transitions between the charges that count, in eV above the perfect crystal's valence edge, so with no shallow, hydrogen-like ones. HSE06 has only the charges that r²SCAN makes stable, or nearly so, in or near its gap, at the core or in the crystal. The core's are given only within the window in which the clean core stays neutral, as judged by the clean array's bands and by opening a bond to trap two carriers. Here it's narrowed by a deeper trap, which separate runs found by relaxing a guest's charged form without the guest.", "r²SCAN": {"crystal's_gap": 1.52, "in_the_perfect_crystal": {"+1/0": 1.23, "0/−1": 1.39}, "window": [0.31, 0.63], "at_the_core": "none found", "binding_eV_with_the_Fermi_level_at_the_window's_ends": [0.02]}, "HSE06": {"crystal's_gap": 1.79, "in_the_perfect_crystal": {"+1/0": 1.47, "0/−1": 1.53}, "window": [0.31, 0.85], "at_the_core": {"+1/−1": 0.54}, "binding_eV_with_the_Fermi_level_at_the_window's_ends": [0.02]}}, "by_place": {"about": "r²SCAN's binding at each unlike place that it relaxed, with the charge +1 there and in the perfect crystal. It leaves out 2 where the defect didn't hold that charge or the other dislocation changed, which may be lower.", "columns": ["x from the core's middle (Å)", "y", "the clean site's volume (% over the crystal's)", "nearest atoms", "binding (eV)"], "rows": [[-2.3, -6.9, -3.5, "4 Sb at 2.58–2.61 Å", 0.02], [-12.3, -10.3, 0.0, "4 Sb at 2.62–2.63 Å", 0.01, "between the dislocations"], [3.9, -3.4, -2.2, "4 Sb at 2.59–2.63 Å", -0.06], [-3.4, -3.3, -3.4, "4 Sb at 2.58–2.62 Å", -0.06], [4.8, 0.4, -2.4, "4 Sb at 2.59–2.66 Å", -0.16], [1.1, 0.4, 2.0, "4 Sb at 2.60–2.68 Å", -0.41], [2.8, 3.9, 5.3, "4 Sb at 2.64–2.74 Å", -0.48]]}, "structures_in_r²SCAN": {"about": "Of the main states. Atoms are given in Å from the guest, with z along the line, and at the core y normal to {111}. The crystal's nearest neighbours are 2.68 Å apart. A Löwdin charge depends on its basis, and suits only a comparison of the two places.", "clean_core": {"period_ang": 8.74, "in_8.74_ang_of_line": {"rings_of_3_4_5_or_7_atoms": {"5": 4, "7": 8}, "atoms_without_their_four_usual_neighbours": {"Sb bonded to 3 Al and 1 Sb": 4}}, "shortest_and_longest_bonds_ang": {"Al–Sb": [2.61, 2.79], "Sb–Sb": [2.9, 2.9]}, "least_and_greatest_bond_angle_deg": [95, 133]}, "at_the_core": {"ang_from_the_core's_middle": 4.9, "side": "level with its middle", "clean_site's_Voronoi_volume_percent_over_the_crystal's": 4.6, "clean_site's_neighbours": {"Sb": 4}, "electron's_potential_energy_at_the_clean_site_over_the_far_atoms'_eV": -0.48, "nearest_atoms": "4 Sb at 2.58–2.68 Å", "ang_off_its_site": 0.31, "host_atoms_that_moved_over_0.3_bonds": 4, "Lowdin_charge_e": 0.01, "moment_added_to_the_cell_muB": 0.0, "charge_correction_eV": 0.05, "atoms": ["Si 0.00 0.00 0.00", "Sb -1.17 -0.86 2.14", "Sb -1.39 -0.84 -2.05", "Sb 2.49 -0.83 0.28", "Sb -0.57 2.61 0.13", "Al 1.94 3.62 0.17", "Al 3.67 0.09 -1.93", "Al -0.93 -3.49 -2.04", "Al -0.07 -0.03 -4.26", "Al -0.93 -3.58 2.27", "Al -0.03 0.10 4.34", "Al 3.69 0.10 2.47", "Al -2.04 3.37 -2.06", "Al -3.67 0.10 2.52", "Sb 0.30 -4.48 0.11", "Al 2.76 -3.54 0.19", "Sb 3.20 2.74 -2.02", "Al -1.92 3.58 2.33"]}, "in_the_perfect_crystal": {"nearest_atoms": "4 Sb at 2.63 Å", "ang_off_its_site": 0.0, "host_atoms_that_moved_over_0.3_bonds": 0, "Lowdin_charge_e": 0.06, "moment_added_to_the_cell_muB": 0.0, "charge_correction_eV": 0.06, "atoms": ["Si 0.00 0.00 0.00", "Sb -2.48 -0.88 0.00", "Sb 0.00 2.63 0.00", "Sb 1.24 -0.88 2.15", "Sb 1.24 -0.88 -2.15", "Al -1.28 3.55 -2.21", "Al -1.28 3.55 2.21", "Al -3.77 0.02 2.21", "Al -3.77 0.02 -2.21", "Al 1.25 -3.59 2.16", "Al 3.80 0.02 2.16", "Al 3.80 0.02 -2.16", "Al 1.25 -3.59 -2.16", "Al 2.55 3.55 0.00", "Al -2.50 -3.59 0.00", "Al -0.03 0.02 4.37", "Al -0.03 0.02 -4.37"]}}, "notes_on_the_results": {"doubts": ["Atoms over two bonds from the defect moved by up to 1.6 Å, so the core has shifted or been rebuilt, and the value holds for one defect in each 17 Å of line."]}, "run_times": ["r²SCAN relaxation of the host alone in the dipole's cell, with a search for lower electronic states, in our DFT code (576 atoms): 659 s on 32 vCPUs (AMD EPYC).", "a search of a defect's sites and shapes, with the learned potential PET-MAD, 2 runs (576 atoms): 238 to 255 s each on 16 vCPUs (AMD EPYC, AMD EPYC 9755).", "r²SCAN relaxation of the defect in the dipole's cell, with a search for lower electronic states, in our DFT code, 61 runs (576 atoms): 35 to 191 s each on one H100.", "relaxations with a learned potential, and not DFT, 9 runs (576 atoms): 2 to 14 s each on one shared H100.", "r²SCAN relaxation of the host after the guest has left, in the dipole's cell, with a search for lower electronic states, in our DFT code, 6 runs (576 atoms): 47 to 128 s each on one H100.", "HSE06 single point of the defect in the dipole's cell, with a search for lower electronic states, in our DFT code, 4 runs (576 atoms): 65 to 74 s each on one H100.", "HSE06 single point of the host alone in the dipole's cell, with a search for lower electronic states, in our DFT code (576 atoms): 63 s on one H100.", "r²SCAN relaxation of carriers that the clean core traps, in the dipole's cell, with a search for lower electronic states, in our DFT code, 2 runs (576 atoms): 58 to 95 s each on one H100.", "HSE06 single point of carriers that the clean core traps, in the dipole's cell, with a search for lower electronic states, in our DFT code (576 atoms): 68 s on one H100.", "dielectric-dependent r²SCAN hybrid single point of the defect in the dipole's cell, with a search for lower electronic states, in our DFT code (576 atoms): 91 s on one H100.", "dielectric-dependent r²SCAN hybrid single point of the host alone in the dipole's cell, with a search for lower electronic states, in our DFT code (576 atoms): 90 s on one H100.", "r²SCAN relaxation of the host alone in the perfect supercell, with a search for lower electronic states, in our DFT code (576 atoms): 31 s on one H100.", "r²SCAN relaxation of the defect in the perfect supercell, with a search for lower electronic states, in our DFT code, 9 runs (576 atoms): 35 to 107 s each on one H100.", "HSE06 single point of the defect in the perfect supercell, with a search for lower electronic states, in our DFT code, 3 runs (576 atoms): 64 to 67 s each on one H100.", "HSE06 single point of the host alone in the perfect supercell, with a search for lower electronic states, in our DFT code (576 atoms): 67 s on one H100.", "dielectric-dependent r²SCAN hybrid single point of the defect in the perfect supercell, with a search for lower electronic states, in our DFT code (576 atoms): 93 s on one H100.", "dielectric-dependent r²SCAN hybrid single point of the host alone in the perfect supercell, with a search for lower electronic states, in our DFT code (576 atoms): 93 s on one H100."]}